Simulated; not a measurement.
{"film": "amorphous In₂O₃", "defect": "one added H", "method": "Plane-wave PAW DFT in VASP 6.6.1, with the potentials In_d, Ga_d_GW, Zn, O and H, at 450 eV, in a periodic amorphous cell of about 72 metal atoms, made self-consistent at the one k-point (¼, ¼, ¼). Each run begins with a rough one in PBEsol, which in a charged cell gives a BRMIX warning, as it starts from neutral atoms. Every run is a single point at a structure that r²SCAN relaxed in our DFT code, in a cell that a learned potential had quenched. A defect's structure is a minimum from a search about one site. It needn't be the lowest there, nor its charge the stable one. The cell has one defect for about 100 O, and a uniform background cancels any charge. Its O are matched to the perfect film's by the least movement, which also names any vacant site, and a distance from the defect is from the nearest of that site and its H. r²SCAN and LAK are meta-GGAs, and HSE06 is a screened hybrid. A quadrupole coupling, as NMR sees it, is C_Q = eQV_zz/h, where V_zz is the largest principal value in size of the electric field gradient at the nucleus, with the atoms at rest and no spin. η is that tensor's asymmetry, from 0 to 1, and near 1 the sign of C_Q means little. Q is 2.85783 for ²H, −25.58 for ¹⁷O, 772 for ¹¹⁵In, 107 for ⁷¹Ga and 122 for ⁶⁷Zn, in mb (Pyykkö, Mol. Phys. 116, 1328, 2018), the last good to 8%. The cores are frozen, so their polarisation is left out. The atoms described are any H, any hydroxyl's O, the nearest metal to any H on metal and, where electrons are trapped, the nearby metal or pair of metals whose spheres gain most s electrons in r²SCAN. Beside an H, those must also match the metals that hold the electrons in our DFT code. If that leaves no O or no metal, the most changed one is added, which is that within 4 Å whose 1s level the defect moves most, up or down. In, Ga and Zn count as bonded to O within 2.65, 2.35 and 2.5 Å, and to H within 2.45, 2.2 and 2.25, and H to O within 1.3.", "film's_making": "The film is modelled by 7 cubic, periodic and stoichiometric cells of 180 atoms, with no surface and no hydrogen of their own. A learned potential cooled each from a melt, at 30 K/ps from 1,900 to 700 K, at no pressure. Most compositions were cooled more slowly, but those like this one then tend to crystallise. 5 more of this film's cells were dropped for beginning to crystallise. r²SCAN relaxed the cells to zero pressure, though a cube keeps a shear stress of about 1 GPa, and aged them: it put a vacancy (neutral, and +2) or a proton at each O, or a hydride beside each metal atom, relaxed, undid that and relaxed again, and kept any form that was over 0.04 eV lower with no O–O or metal–metal bond. A wider search can still find lower ones. A sputtered or ALD film isn't made so, and its structure may differ.", "known_errors": "Against PySCF's r²SCAN with all electrons in 11 small molecules, the gradients at In, Ga and Zn were on average 10 to 12% too small with the usual potentials, and 2 to 4% with semicore ones, which free the next s and p shells. With either they were about 4% too small at O, and 3% too large at H. In four cells of amorphous InGaZnO₄, semicore potentials raised In's by 10%, Ga's by 9% and Zn's by 4%. No value here is corrected for that. In five defects' cells with the usual potentials, a cutoff of 600 eV or four k-points moved an element's in r²SCAN by under 1% on average. No larger cell was tried, and no second code has repeated a film.", "lab_check": "Against seven measured couplings of Zn, Ga and O in crystalline oxides and hydroxides, r²SCAN's median miss was 20%, which misses our bar of 15%, LAK's 20% and HSE06's 18%. r²SCAN's were 20 to 26% too small at three Ga, 43% at the one Zn, and up to 17% too large at three O. With semicore potentials, which we tried afterwards, its median miss was 18%. We found none at In or H, or in a film.", "series": "Quadrupole couplings: added H atoms in amorphous In₂O₃", "cell": {"name": "cell 4, site 143", "atoms_with_no_defect": "In72 O108", "side_Å": 13.44, "film's_density_g/cm³": 6.77}, "charge": "−1", "hydrogen_is": "a hydroxyl", "atoms_within_4_Å_of_the_defect_or_described_below,_by_their_numbers_in_this_cell,_xyz_in_Å": "H 180: 0.00 0.00 0.00; O 143: 0.51 -0.62 -0.55; O 162: -1.31 1.69 0.55; In 67: -2.25 -0.28 1.25; O 144: 1.65 0.77 1.85; In 32: 2.64 -0.15 0.22; In 24: -0.39 -0.33 -2.66; O 129: -0.77 -1.57 2.08; In 31: 0.55 2.43 1.36; In 29: 0.21 -2.78 0.65; O 74: -2.25 0.67 -2.02; O 179: 2.29 -2.12 1.00; In 60: -1.44 2.57 -1.45; O 112: 0.40 3.29 -0.67; O 81: 2.77 1.11 -1.66; O 157: 0.04 1.70 -2.99; O 85: -1.10 -2.26 -2.39; O 84: -1.67 0.96 3.01; In 33: -0.11 -0.44 3.72; O 161: 1.38 -1.22 -3.43; In 27: 1.66 2.72 -2.37; In 57: -2.98 -2.32 -1.31", "about_this_form": ["In r²SCAN this form's highest filled level lies over the conduction edge or within 0.3 eV of it, so in a larger cell the band may take its electrons.", "Its H is bonded as at charge +1, and metals nearby trap the two further electrons. Except in Ga-rich films with no In, such forms nearly always lie over their site's form at +1 in HSE06, even with the Fermi level at the conduction edge."], "nuclei": [{"nucleus": "²H of atom 180", "is": "a hydroxyl's H", "neighbours_(and_how_many_O_each_metal_has)": "nearest O at 0.970 and 2.21 Å; its O has In at 2.31 Å (6 O), In at 2.32 Å (6 O), In at 2.49 Å (6 O)", "C_Q_MHz": {"r²SCAN": 0.289, "LAK": 0.289, "HSE06": 0.291}, "η": {"r²SCAN": 0.03, "LAK": 0.03, "HSE06": 0.03}}, {"nucleus": "¹⁷O of atom 143", "is": "a hydroxyl's O", "neighbours_(and_how_many_O_each_metal_has)": "In at 2.31 Å (6 O), In at 2.32 Å (6 O), In at 2.49 Å (6 O); H at 0.970 Å", "from_the_defect_Å": 0.97, "in_the_perfect_film": "In at 2.23 Å (6 O), In at 2.24 Å (6 O), In at 2.25 Å (6 O)", "moved_from_there_Å": 0.4, "in_the_perfect_film_in_r²SCAN": {"C_Q_MHz": 2.94, "η": 0.87}, "C_Q_MHz": {"r²SCAN": -6.15, "LAK": -6.53, "HSE06": -6.09}, "η": {"r²SCAN": 0.05, "LAK": 0.03, "HSE06": 0.08}}, {"nucleus": "¹¹⁵In of atom 67", "is": "a metal with a share of the trapped electrons", "neighbours": "O at 2.12, 2.17, 2.23 and 2.30 Å; nearest metal In at 3.02 Å", "from_the_defect_Å": 2.59, "in_the_perfect_film": "O at 2.06, 2.08, 2.11, 2.25 and 2.28 Å; nearest metal In at 3.19 Å", "moved_from_there_Å": 0.58, "s_electrons_gained_in_r²SCAN": 0.13, "in_the_perfect_film_in_r²SCAN": {"C_Q_MHz": 269, "η": 0.59}, "C_Q_MHz": {"r²SCAN": -195, "LAK": -215, "HSE06": -215}, "η": {"r²SCAN": 0.63, "LAK": 0.57, "HSE06": 0.61}}], "other_atoms_within_4_Å": {"columns": "the atom (and its neighbours), its distance from the defect in Å, C_Q in MHz in the perfect film in r²SCAN, the same here in r²SCAN, LAK and HSE06, and η here in r²SCAN", "rows": ["O 162 (In4) 2.21 -1.18 1.31 1.28 1.25 0.77", "O 144 (In3) 2.59 5.58 4.83 4.48 5.09 0.25", "In 32 (6 O) 2.66 -208 221 219 230 0.66", "In 24 (6 O) 2.71 -146 247 248 262 0.80", "O 129 (In3, was In4) 2.72 3.37 3.81 3.47 3.99 0.76", "In 31 (5 O) 2.84 -187 165 164 175 0.37", "In 29 (6 O) 2.86 96 280 281 296 0.17", "O 74 (In4) 3.10 3.89 3.33 3.10 3.60 0.52", "O 179 (In4) 3.28 -2.02 1.60 1.51 1.67 0.60", "In 60 (6 O, was 5 O) 3.29 152 -77 -76 -80 0.55", "O 112 (In4) 3.38 1.88 -1.51 -1.36 -1.64 0.84", "O 81 (In4) 3.41 -1.85 -1.60 -1.55 -1.69 0.82", "O 157 (In4) 3.45 1.87 2.36 2.17 2.48 0.87", "O 85 (In3) 3.47 4.59 5.08 4.66 5.34 0.62", "O 84 (In4) 3.58 2.64 -2.45 -2.38 -2.51 0.83", "In 33 (5 O, was 6 O) 3.74 220 257 255 271 0.40", "O 161 (In3) 3.89 5.53 5.60 5.14 5.91 0.61", "In 27 (5 O) 3.97 -239 -237 -236 -249 0.60", "In 57 (5 O, was 6 O) 4.00 129 117 106 120 0.42"]}, "run_times": ["r²SCAN ground state, with core levels and field gradients, in VASP, 2 runs (180 to 181 atoms): 605 to 721 s each on 16 vCPUs (AMD EPYC).", "LAK ground state, with core levels and field gradients, in VASP (181 atoms): 774 s on 16 vCPUs (Intel Xeon).", "HSE06 ground state, with core levels and field gradients, in VASP (181 atoms): 2,903 s on 16 vCPUs (AMD EPYC)."]}